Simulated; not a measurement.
{"formula": "ZrIr", "space_group": "Pm-3m", "property": "relaxed structure and ground state", "method": {"name": "RPBE", "program": "dft", "in_general": "The crystal is relaxed with density functional theory in a plane-wave PAW code, using RPBE, a GGA functional, with spin. DFT starts from a learned potential's guess (PET-MAD or PET-OMat) where that lies near the starting structure, and from the starting structure too where the guess goes far. A few collinear magnetic orders are tried wherever a moment survives, and the relaxation keeps the starting symmetry unless such an order lowers it. All this is at 0 K, for perfectly ordered crystals, without zero-point energy, spin–orbit coupling, a Hubbard U or long-range dispersion forces."}, "values": {"volume_Å3_per_atom": 18.36, "density_g_per_cm3": 12.81, "formation_energy_eV_per_atom": -0.783, "band_gap_eV": 0.0, "magnetic_order": "none"}, "structure": {"cell": {"a": 3.324}, "sites": [["Zr", "1a", 0, 0, 0], ["Ir", "1b", 0.5, 0.5, 0.5]], "relaxed_in": "RPBE", "starting_structure": "a calculated one from the Materials Project", "before_relaxation": {"space_group": "Pm-3m", "cell": {"a": 3.317}, "sites": [["Zr", "1a", 0, 0, 0], ["Ir", "1b", 0.5, 0.5, 0.5]]}}, "notes_on_the_results": {"notes": ["Relaxed ZrIr: space group Pm-3m, 2 atoms in the primitive cell, 18.36 Å³ per atom, 12.81 g/cm³", "Neighbours: Zr has 8 Ir at 2.88 Å and 6 Zr at 3.32 Å. Ir has 8 Zr at 2.88 Å and 6 Ir at 3.32 Å.", "Formation energy: −0.783 eV per atom, from hcp Zr (space group P6_3/mmc) and fcc Ir (space group Fm-3m).", "Magnetism: no moments. No lower state came from starting with parallel or opposed spins.", "Band gap (RPBE): none, so it is a metal. The density of states at the Fermi level, averaged over about 0.1 eV, is 0.94 per eV per atom."]}, "run_times": {"this_calculation": ["The learned potential PET-MAD, first guess at the structure, which DFT may not use (2 atoms): 11 s on 4 vCPUs (Intel Xeon).", "RPBE single point, 13 runs: from 4 s (2 atoms, 256 k-points, spin-polarised) to 15 s (4 atoms, 1,024 k-points, spin-polarised, light settings) on 4 vCPUs (AMD EPYC), summing to 1.8 min.", "RPBE relaxation, 2 runs (2 atoms, 5 steps): 10 s (2,916 k-points) and 16 s (5,488 k-points) on 4 vCPUs (AMD EPYC).", "RPBE single point with band energies (2 atoms, 1,372 k-points, bands at 204 k-points): 4 s on 4 vCPUs (AMD EPYC).", "Together these used 10 vCPU-minutes."]}}